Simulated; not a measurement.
{"material": "amorphous SiO₂/largely crystalline HfO₂ with an oxide layer of P, at 10.9×10¹⁴ cations/cm²", "family": "thinner and thicker dipole layers between amorphous silica and largely crystalline hafnia", "design": {"dopant": "P", "codopant": null, "share": 50, "cations": 12}, "added_cations_1e14_per_cm2": {"P": 10.88}, "method": "Learned potentials made this structure. NEP89 quenched the two films, and PET-MAD relaxed them, and then, with every mass set to 25 u, melted the middle of the stack at 5000 K, held it at 3200 K for 4.5 ps, cooled it to 1400 K in 9 ps and then to 100 K, and relaxed it. r²SCAN at 500 eV (PAW, Γ point, dipole correction) then relaxed it for up to 12 steps, towards 0.12 eV/Å. Atoms tagged 0 stayed where the potentials put them, and those tagged 2 moved as one body. The undoped stacks' and crystalline oxides' values were calculated beforehand in the DFT code, with the same PAW files. A threshold shift is the vacuum step of a blank, which is the same stack with a layer of HfO₂, less this stack's. In trials with P alone, at eight cations a cell, no chain of bonds joined the silica to the hafnia in 3 of 16 cells. The shift of such a cell is that of two separate faces with the oxide between them, and not of a bonded gate stack. The blank's layer has as many cations as this one. What HSE06 adds to the blank is taken from a blank with eight. No cell was tested for whether bonds still join the silica to the hafnia.", "check_against_measurements": "At this dose the method failed its check. With La, Al and Y, mean shifts from the blank were 0.37 V off, where predicting no shift gives 0.29, though the three came out in the measured order. From the stack with no layer, which wasn't the check's zero, they were 0.20 V off. The measured values were interpolated or scaled from other doses, and the other elements and quantities are unchecked at this one. No measured shift was compared for P.", "limits": "There is no silicon channel, gate metal or fixed charge, and the layer was put at the interface by hand. The potentials have no explicit long-range electrostatics. PET-MAD's energies favour large dipoles more than r²SCAN's do, so it probably exaggerates differences between layers. The slab's free faces can set its gap. The melt's height is fixed by an assumed volume for each oxide, which the added thickness mostly repeats.", "note": "This is one small glass. Its step scatters from glass to glass by 0.6 to 1.2 V, depending on the layer, so only the mean of many is a prediction. A state's shares are as the DFT code divides it among the atoms, and another division would give other shares.", "zero_of_the_shifts": "The blank only adds HfO₂ to HfO₂, which should shift nothing, yet its vacuum step lies 0.41 ± 0.05 V from that of the stack with no layer, for an unknown cause. So the zero of these shifts is unsure by about that much, and those from the blank were mostly more negative than the measured ones.", "threshold_shift_of_all_cells_V": {"mean": -1.039, "standard_error": 0.156, "cells": 119, "mean_from_the_stack_with_no_layer": -0.634}, "r2SCAN": {"vacuum_step_hafnia_less_silica_eV": 0.243, "slab_gap_eV": 2.94, "highest_filled_state_shares": {"O": 0.95, "Si": 0.0, "Hf": 0.01, "P": 0.04}, "lowest_empty_state_shares": {"O": 0.58, "Si": 0.42, "Hf": 0.0, "P": 0.0}, "threshold_shift_V": -2.226, "largest_force_left_eV_per_angstrom": 0.11, "dopants": {"P": {"effective_coordination_number": 3.77, "oxygen_bond_angstrom": 1.532, "share_of_its_oxygens_on_Si": 0.08, "share_of_its_oxygens_on_Hf": 0.51}}, "Si_O_Si_bridges": 46, "oxygens_on_one_Si": 3, "O_O_bonds": 0}, "structure_from_the_learned_potentials": {"cell_angstrom": [10.5, 10.5, 32.0], "elements": "O Si O O O O O O O O O O O Si Si Si O O Si Si O O O O Si Si O Si Si O Si O Si O O O O Si O Si Si O O O Si O O O O O Si O O O O O O O Si O Si O Si O O Si Si Si Si O O O Hf O O Hf Hf O O O O O O O O O O O O Hf O O O Hf O Hf O O O O O O Hf O Hf O O Hf Hf Hf O O Hf O O O Hf Hf O O O O Hf O Hf Hf O Hf O Hf O Hf O O Hf Hf O O O Hf O O O Hf P O O O P O O O O O O O O P O P O O P P P O O O O O O O O O O O O P O P O P P P O O", "tags": "011001110001000011001101111100011001001110000010100101100001111000110011111211222221112122211112112122211122112122221122112121221122211222111212111111111111111111111111111111111111111111", "positions_angstrom": [[9.02, 7.674, 5.929], [8.416, 7.611, 12.059], [1.619, 4.771, 9.628], [6.569, 7.898, 8.539], [5.704, 0.952, 7.581], [3.265, 8.604, 12.088], [7.202, 6.563, 12.251], [2.743, 1.729, 9.473], [7.184, 9.766, 5.992], [5.627, 4.313, 5.363], [6.888, 3.154, 7.248], [10.196, 1.295, 13.609], [9.786, 10.264, 5.889], [10.114, 6.482, 6.267], [3.222, 9.884, 6.21], [6.782, 3.162, 5.62], [9.832, 7.038, 12.513], [2.023, 6.816, 13.341], [4.653, 4.762, 6.629], [9.652, 3.538, 5.904], [5.575, 6.145, 10.199], [1.234, 7.138, 10.762], [3.261, 10.345, 7.762], [5.758, 2.899, 9.587], [5.841, 5.831, 11.779], [1.583, 6.337, 9.466], [1.975, 9.771, 9.984], [0.825, 6.547, 12.321], [9.175, 4.836, 8.526], [6.327, 1.685, 5.129], [5.993, 0.391, 6.057], [6.97, 10.193, 9.836], [3.06, 9.889, 11.204], [0.166, 2.249, 5.762], [3.303, 5.57, 6.204], [0.715, 4.953, 12.116], [5.41, 5.811, 7.595], [2.508, 6.942, 6.622], [4.485, 10.13, 10.442], [5.386, 2.967, 11.167], [7.704, 8.881, 9.245], [2.224, 7.022, 8.214], [3.272, 8.268, 6.129], [9.987, 6.098, 7.859], [8.67, 9.215, 6.42], [1.891, 0.118, 5.588], [8.408, 8.093, 10.498], [4.352, 3.371, 7.466], [5.913, 1.523, 11.647], [10.084, 5.055, 5.457], [0.534, 0.724, 6.292], [9.684, 4.36, 9.974], [1.067, 7.062, 5.91], [4.03, 6.332, 18.337], [6.024, 4.231, 11.91], [8.748, 9.251, 8.041], [8.274, 3.358, 5.048], [9.363, 3.619, 7.487], [5.638, 2.512, 8.054], [3.772, 3.123, 11.39], [5.925, 0.048, 11.004], [4.538, 6.347, 12.573], [0.54, 4.093, 10.794], [4.597, 10.316, 5.489], [0.81, 0.624, 7.921], [6.348, 6.304, 8.795], [2.584, 2.086, 11.058], [3.512, 7.445, 13.175], [2.168, 0.381, 8.811], [7.698, 5.417, 8.79], [8.236, 8.753, 13.224], [1.07, 2.64, 11.136], [0.249, 5.686, 20.693], [8.097, 2.543, 20.228], [7.36, 8.597, 23.262], [2.009, 0.724, 26.519], [2.174, 6.962, 22.843], [1.751, 6.983, 20.997], [3.758, 7.122, 26.951], [3.758, 9.929, 26.892], [7.257, 9.931, 26.899], [7.26, 1.873, 26.95], [3.758, 4.68, 26.897], [5.61, 1.81, 21.128], [6.738, 6.204, 22.678], [0.268, 8.652, 17.185], [8.998, 4.727, 24.943], [9.404, 4.283, 21.54], [9.007, 7.448, 25.136], [9.008, 0.726, 26.522], [5.507, 9.975, 24.938], [10.333, 0.199, 22.398], [5.356, 7.688, 20.628], [5.461, 7.962, 22.523], [0.12, 2.894, 23.328], [2.009, 5.974, 26.524], [2.388, 1.573, 22.486], [8.314, 3.294, 17.867], [8.997, 9.975, 24.938], [7.746, 0.74, 22.074], [7.256, 4.682, 26.905], [5.507, 4.726, 24.942], [5.51, 0.725, 26.523], [4.95, 4.115, 20.855], [5.427, 4.653, 22.806], [4.117, 6.273, 22.827], [3.758, 1.87, 26.949], [0.259, 3.311, 25.424], [1.622, 2.82, 19.196], [1.918, 3.509, 22.664], [2.006, 4.722, 24.941], [1.786, 4.131, 20.758], [3.76, 8.56, 25.421], [2.009, 2.196, 25.132], [5.508, 7.447, 25.138], [2.006, 9.971, 24.936], [5.158, 7.941, 18.692], [9.472, 2.113, 21.772], [0.256, 9.93, 26.889], [0.259, 7.122, 26.949], [3.472, 8.704, 23.211], [9.373, 6.935, 21.869], [0.259, 8.559, 25.42], [10.415, 6.891, 18.977], [7.258, 3.316, 25.426], [9.164, 8.947, 22.443], [7.26, 7.124, 26.952], [3.759, 3.311, 25.423], [0.562, 8.454, 23.274], [1.832, 10.288, 22.75], [0.26, 1.871, 26.948], [9.007, 5.976, 26.527], [5.511, 2.198, 25.138], [7.246, 3.718, 23.237], [8.576, 5.354, 22.942], [5.509, 5.975, 26.527], [9.008, 2.199, 25.135], [0.257, 4.68, 26.895], [1.782, 6.66, 17.268], [0.019, 0.201, 17.086], [3.805, 3.572, 23.357], [2.008, 7.445, 25.134], [0.348, 1.95, 20.448], [7.258, 8.565, 25.424], [0.878, 7.61, 18.081], [3.971, 9.599, 18.896], [10.45, 4.234, 18.935], [1.78, 0.42, 18.536], [6.458, 0.496, 21.309], [3.57, 5.432, 15.987], [5.526, 10.022, 21.927], [7.704, 0.694, 13.633], [2.387, 9.96, 20.812], [9.079, 0.318, 11.509], [7.477, 4.992, 19.586], [6.058, 2.964, 18.913], [9.51, 10.237, 15.418], [2.525, 9.814, 19.32], [2.715, 0.77, 11.986], [7.964, 9.61, 19.238], [0.132, 2.306, 17.579], [6.147, 9.612, 12.347], [4.999, 2.836, 20.065], [8.987, 1.358, 12.548], [4.875, 9.159, 15.397], [6.43, 9.302, 14.792], [1.849, 8.442, 18.999], [6.804, 0.098, 19.813], [8.662, 2.764, 12.3], [3.698, 2.304, 19.551], [0.67, 9.424, 13.541], [8.812, 10.427, 18.294], [0.88, 5.428, 22.802], [5.178, 8.43, 16.69], [7.178, 8.499, 18.587], [9.974, 4.528, 16.386], [2.511, 4.342, 18.05], [7.571, 3.57, 19.249], [1.208, 0.565, 15.485], [0.216, 0.007, 14.413], [4.221, 10.455, 15.375], [7.151, 9.786, 13.529], [9.858, 3.715, 17.576], [3.066, 5.585, 17.342], [4.218, 8.058, 14.484], [8.762, 9.18, 20.46]]}, "structure_after_r2SCAN": {"cell_angstrom": [10.5, 10.5, 32.0], "elements": "O Si O O O O O O O O O O O Si Si Si O O Si Si O O O O Si Si O Si Si O Si O Si O O O O Si O Si Si O O O Si O O O O O Si O O O O O O O Si O Si O Si O O Si Si Si Si O O O Hf O O Hf Hf O O O O O O O O O O O O Hf O O O Hf O Hf O O O O O O Hf O Hf O O Hf Hf Hf O O Hf O O O Hf Hf O O O O Hf O Hf Hf O Hf O Hf O Hf O O Hf Hf O O O Hf O O O Hf P O O O P O O O O O O O O P O P O O P P P O O O O O O O O O O O O P O P O P P P O O", "tags": "011001110001000011001101111100011001001110000010100101100001111000110011111211222221112122211112112122211122112122221122112121221122211222111212111111111111111111111111111111111111111111", "positions_angstrom": [[9.02, 7.674, 5.929], [8.449, 7.581, 12.024], [1.664, 4.77, 9.637], [6.569, 7.898, 8.539], [5.704, 0.952, 7.581], [3.321, 8.577, 12.059], [7.221, 6.558, 12.223], [2.744, 1.724, 9.478], [7.184, 9.766, 5.992], [5.627, 4.313, 5.363], [6.888, 3.154, 7.248], [10.27, 1.161, 13.579], [9.786, 10.264, 5.889], [10.114, 6.482, 6.267], [3.222, 9.884, 6.21], [6.782, 3.162, 5.62], [9.853, 6.972, 12.452], [2.062, 6.815, 13.376], [4.653, 4.762, 6.629], [9.652, 3.538, 5.904], [5.567, 6.135, 10.194], [1.329, 7.143, 10.791], [3.261, 10.345, 7.762], [5.757, 2.892, 9.586], [5.858, 5.821, 11.773], [1.692, 6.334, 9.51], [1.992, 9.76, 9.976], [0.877, 6.557, 12.335], [9.175, 4.836, 8.526], [6.327, 1.685, 5.129], [5.993, 0.391, 6.057], [6.969, 10.188, 9.819], [3.068, 9.877, 11.209], [0.166, 2.249, 5.762], [3.303, 5.57, 6.204], [0.8, 4.96, 12.116], [5.41, 5.811, 7.595], [2.508, 6.942, 6.622], [4.498, 10.149, 10.457], [5.399, 2.959, 11.172], [7.705, 8.877, 9.242], [2.224, 7.022, 8.214], [3.272, 8.268, 6.129], [9.987, 6.098, 7.859], [8.67, 9.215, 6.42], [1.891, 0.118, 5.588], [8.426, 8.077, 10.471], [4.352, 3.371, 7.466], [5.952, 1.525, 11.65], [10.084, 5.055, 5.457], [0.534, 0.724, 6.292], [9.717, 4.381, 9.975], [1.067, 7.062, 5.91], [4.643, 5.997, 18.038], [6.054, 4.225, 11.891], [8.748, 9.251, 8.041], [8.274, 3.358, 5.048], [9.363, 3.619, 7.487], [5.638, 2.512, 8.054], [3.787, 3.108, 11.387], [5.946, 0.052, 11.005], [4.567, 6.344, 12.572], [0.571, 4.103, 10.802], [4.597, 10.316, 5.489], [0.81, 0.624, 7.921], [6.348, 6.304, 8.795], [2.59, 2.079, 11.068], [3.549, 7.443, 13.179], [2.168, 0.381, 8.811], [7.698, 5.417, 8.79], [8.306, 8.733, 13.177], [1.076, 2.64, 11.133], [0.84, 5.449, 20.538], [8.688, 2.238, 20.029], [7.893, 8.298, 23.087], [2.538, 0.443, 26.342], [2.725, 6.637, 22.722], [2.319, 6.763, 20.869], [4.288, 6.842, 26.774], [4.287, 9.649, 26.715], [7.786, 9.651, 26.722], [7.789, 1.592, 26.773], [4.288, 4.4, 26.72], [6.139, 1.534, 20.962], [7.264, 5.913, 22.457], [1.018, 8.424, 16.998], [9.528, 4.446, 24.766], [9.973, 4.008, 21.367], [9.537, 7.168, 24.959], [9.537, 0.446, 26.345], [6.036, 9.694, 24.761], [10.84, -0.102, 22.191], [5.782, 7.378, 20.464], [5.991, 7.671, 22.356], [0.682, 2.579, 23.145], [2.538, 5.694, 26.347], [2.982, 1.204, 22.263], [8.85, 3.053, 17.692], [9.527, 9.695, 24.761], [8.275, 0.463, 21.895], [7.786, 4.402, 26.728], [6.037, 4.446, 24.766], [6.039, 0.445, 26.346], [5.484, 3.841, 20.679], [5.951, 4.366, 22.64], [4.668, 5.996, 22.7], [4.288, 1.59, 26.772], [0.789, 3.031, 25.247], [2.205, 2.608, 18.986], [2.463, 3.13, 22.389], [2.536, 4.442, 24.764], [2.397, 3.914, 20.508], [4.29, 8.28, 25.244], [2.539, 1.916, 24.955], [6.038, 7.167, 24.961], [2.535, 9.691, 24.759], [5.493, 7.74, 18.582], [10.032, 1.824, 21.6], [0.786, 9.65, 26.712], [0.789, 6.842, 26.772], [3.995, 8.428, 23.022], [9.947, 6.637, 21.712], [0.788, 8.279, 25.243], [11.192, 6.734, 18.821], [7.788, 3.036, 25.25], [9.683, 8.654, 22.27], [7.789, 6.844, 26.775], [4.289, 3.031, 25.246], [1.08, 8.157, 23.115], [2.351, 9.952, 22.576], [0.79, 1.591, 26.772], [9.537, 5.696, 26.35], [6.04, 1.918, 24.961], [7.776, 3.434, 23.054], [9.099, 5.062, 22.748], [6.039, 5.695, 26.35], [9.538, 1.919, 24.958], [0.787, 4.4, 26.718], [2.371, 6.307, 16.963], [0.524, -0.085, 16.958], [4.306, 3.295, 23.162], [2.538, 7.165, 24.957], [0.988, 1.765, 20.341], [7.788, 8.285, 25.247], [1.642, 7.336, 17.837], [4.602, 9.594, 19.069], [11.016, 4.014, 18.703], [2.306, 0.076, 18.331], [6.989, 0.22, 21.13], [4.174, 5.12, 15.676], [6.077, 9.717, 21.73], [7.772, 0.65, 13.681], [2.59, 9.52, 20.59], [9.025, 0.353, 11.485], [8.037, 4.696, 19.469], [6.619, 2.679, 18.753], [9.816, 9.964, 15.365], [3.093, 9.557, 19.18], [2.713, 0.757, 11.984], [8.394, 9.284, 19.065], [0.644, 1.995, 17.469], [6.2, 9.611, 12.337], [5.547, 2.561, 19.894], [9.025, 1.334, 12.587], [4.956, 9.172, 15.371], [6.506, 9.212, 14.756], [2.875, 8.081, 18.561], [7.338, -0.13, 19.619], [8.751, 2.763, 12.425], [4.244, 2.043, 19.367], [0.755, 9.327, 13.262], [9.355, 10.017, 18.151], [1.479, 5.088, 22.582], [5.219, 8.446, 16.661], [7.509, 8.264, 18.37], [10.527, 4.144, 16.142], [3.114, 4.021, 17.747], [8.127, 3.286, 19.092], [1.487, 0.355, 15.219], [0.374, -0.163, 14.26], [4.383, 10.503, 15.311], [7.214, 9.749, 13.511], [10.397, 3.422, 17.392], [3.688, 5.258, 17.044], [4.225, 8.096, 14.477], [9.117, 8.769, 20.297]]}, "run_times": ["melt and quench of 2 cells with the learned potential PET-MAD, 64 runs (186 atoms): 3,452 to 8,199 s each on 4 vCPUs (AMD EPYC, Intel Xeon).", "r²SCAN relaxation, 126 runs (186 atoms): 158 to 898 s each on 16 vCPUs (AMD EPYC, Intel Xeon).", "HSE06 single point, 4 runs (186 atoms): 742 to 1,096 s each on 16 vCPUs (AMD EPYC)."]}